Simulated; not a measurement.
{"formula": "LaMg2Rh2", "space_group": "I4/mmm", "property": "relaxed structure and formation energy", "method": {"name": "r²SCAN", "program": "dft", "known_error": "On alloys and other crystals with few anions or none in our tests, it missed measured formation enthalpies by 0.05 eV per atom and volumes by 1.5% on average. Its competing phases and elements may have used any of our builds. Put on one zero, their energies agreed within 0.13 meV per atom in nine of ten, but about one magnetic run in fifty ended in another state."}, "notes": ["A learned potential took the relaxation's first steps, and DFT finished it. No distortion of lower symmetry was looked for, except any that an order of spins or orbitals brings, so the crystal may be unstable against one.", "The hull is built from a list of measured and predicted phases of these elements, in the same method. Most of those were relaxed by a learned potential and then loosely by DFT, which in a few left the potential's cell as it was.", "In our tests the cohesive energies of 22 transition metals missed by 0.4 eV per atom on average, and a compound carries its elements' errors in proportion.", "The states at the Fermi level are averaged over about 0.1 eV.", "The formation energy is relative to double hcp La, hcp Mg and fcc Rh."], "values": {"formation_energy_eV_per_atom": -0.525, "energy_above_hull_meV_per_atom": 57, "cohesive_energy_eV_per_atom": 4.17, "band_gap_eV": 0.0, "states_at_fermi_level_per_eV_per_atom": 0.42, "unenhanced_sommerfeld_coefficient_mJ_per_K2_per_mol_of_atoms": 1.0, "density_g_per_cm3": 6.4, "volume_Å3_per_atom": 20.42, "magnetic_order": "none", "dimensions_of_bonding": 3, "is_polar": false, "nearest_neighbours_Å": {"Rh–Rh": 2.54, "Mg–Rh": 2.68, "La–Rh": 3.2}, "neighbours": {"La": "8 Rh at 3.20 Å and 8 Mg at 3.62 Å", "Mg": "4 Rh at 2.68 Å, 4 Mg at 2.93 Å and 4 La at 3.62 Å", "Rh": "1 Rh at 2.54 Å, 4 Mg at 2.68 Å and 4 La at 3.20 Å"}, "lowest_mixture_of_other_formulas": [{"formula": "Mg2Rh", "space_group": "I4/mmm", "share_of_atoms": 0.6, "formation_energy_eV_per_atom": -0.429, "structure_is_from": "the Materials Project"}, {"formula": "LaRh", "space_group": "P6_3/mmc", "share_of_atoms": 0.4, "formation_energy_eV_per_atom": -0.812, "structure_is_from": "Alexandria"}], "energy_above_that_mixture_meV_per_atom": 57}, "structure": {"cell": {"a": 4.151, "c": 11.855}, "sites": [["La", "2a", 0, 0, 0], ["Mg", "4d", 0, 0.5, 0.25], ["Rh", "4e", 0, 0, 0.3927]], "relaxed_in": "r²SCAN", "before_relaxation": {"source": "a calculated one from the Alexandria database", "space_group": "I4/mmm", "cell": {"a": 4.168, "c": 11.944}, "sites": [["La", "2a", 0, 0, 0], ["Mg", "4d", 0, 0.5, 0.25], ["Rh", "4e", 0, 0, 0.3922]]}}, "notes_on_the_results": {"notes": ["Another structure of this formula, one from Alexandria in space group P4/mbm, lies 11 meV per atom below the crystal. That structure has a formation energy of −0.536 eV per atom and 18.7 Å³ per atom, and is listed with 10 atoms in its primitive cell. On its own mesh of k-points, that structure's gap is zero in r²SCAN.", "No lower state came from starting with parallel spins."]}, "run_times": {"relaxation_and_ground_state": ["The learned potential PET-MAD, first guess at the structure, which DFT may not use (5 atoms): 13 s on 4 vCPUs (AMD EPYC).", "r²SCAN single point, 5 runs (5 atoms): from 7 s (100 k-points, spin-polarised) to 14 s (288 k-points, spin-polarised, light settings) on 4 vCPUs (Intel Xeon), summing to 51 s.", "r²SCAN relaxation (5 atoms, 400 k-points, 6 steps): 13 s on 4 vCPUs (Intel Xeon).", "r²SCAN single point with band energies (5 atoms, 512 k-points, bands at 187 k-points): 22 s on 4 vCPUs (Intel Xeon).", "Together these used 6.6 vCPU-minutes."]}}